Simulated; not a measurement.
{"formula": "Cs2TlMg2Br7", "space_group": "I4/mmm", "property": "spin–orbit splittings at the band edges", "method": {"name": "r²SCAN with spin–orbit coupling", "program": "dft", "known_error": "In our tests on 11 semiconductors with no atom heavier than tellurium, r²SCAN's split-off energies were typically 5% under the measured ones (in Carrier and Wei, arXiv:cond-mat/0403409), while its gaps are usually too narrow, and its spin splittings have had only one test against measurement (Sakano et al., arXiv:1205.3005)."}, "notes": ["The bands, and so the gap, were made self-consistent with spin–orbit coupling, with no atom moved.", "The crystal has an inversion, which with time reversal keeps every level twofold, so no band's spins are split.", "Coordinates of k are in the reciprocal axes of the conventional cell.", "The remaining notes are on the crystal's structure and ground state.", "Without spin–orbit coupling, the gap in r²SCAN+rVV10 of a halide of Tl or Pb is typically about 10% too narrow."], "structure": {"cell": {"a": 5.307, "c": 27.894}, "sites": [["Cs", "4e", 0, 0, 0.181], ["Tl", "2a", 0, 0, 0], ["Mg", "4e", 0, 0, 0.4044], ["Br", "2b", 0, 0, 0.5], ["Br", "4e", 0, 0, 0.31], ["Br", "8g", 0, 0.5, 0.0902]], "relaxed_in": "r²SCAN+rVV10", "starting_structure": "a calculated one from the Alexandria database"}, "values": {"r²SCAN_gap_without_the_coupling_eV": 4.1, "r²SCAN_gap_with_the_coupling_eV": 4.04, "valence_top_at": "zone-boundary point k = (0.5, 0.5, 0)", "conduction_bottom_at": "near k = (0, 0, 0.33)", "valence_spin_splitting_meV": 0, "valence_spin_splitting_coefficient_α_eV_Å": 0, "conduction_spin_splitting_meV": 0, "conduction_spin_splitting_coefficient_α_eV_Å": 0}, "ground_state": {"method": "r²SCAN+rVV10", "program": "dft", "energy_above_hull_meV_per_atom": 46, "magnetic_order": "none"}, "notes_on_the_results": {"notes": ["Without the coupling, neither edge is a threefold level that lies clear of the other bands, so no split-off energy is given."]}, "run_times": {"this_property": ["r²SCAN single point, 2 runs (12 atoms): 9 s (25 k-points) and 15 s (100 k-points) on 4 vCPUs (Intel Xeon).", "r²SCAN single point with band energies, 2 runs (12 atoms, 25 k-points): 13 s (bands at 30 k-points) and 16 s (bands at 15 k-points) on 4 vCPUs (Intel Xeon).", "r²SCAN+SOC single point with band energies (12 atoms, 25 k-points, with a search for the band edges over many further k-points): 7 s on 16 vCPUs (AMD EPYC).", "Together these used 5.4 vCPU-minutes."]}}